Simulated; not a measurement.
{"formula": "LaPdBi", "space_group": "F-43m", "property": "Pockels effect", "method": {"name": "r²SCAN perturbation theory for χ⁽²⁾, the Raman tensors and the Born charges, and r²SCAN+rVV10 finite displacements for the vibrations at Γ, in a clamped cell at 0 K and at low optical frequency", "program": "The DFT code, with our own scripts for combining those by Veithen, Gonze and Ghosez's formula", "known_error": "In our tests on three crystals whose gaps in r²SCAN are under 1.5 eV, CdSe's r was 0.9 times the measured one, GaAs's 1.4 times, and CuCl's had the wrong sign."}, "notes": ["r is in Voigt's notation, with x, y and z along a, b and c. Symmetry gives the entries that aren't listed, and all change sign in the inverted crystal.", "Each largest value is over all polarisations of the light and directions of the field. The field's sense, which isn't given, is the one that makes r positive, and its parts' signs follow that.", "A field E changes the refractive index n by −n³rE/2.", "A direction in square brackets is a lattice vector's.", "If spin–orbit coupling, which this response leaves out, makes the real gap narrower than r²SCAN's is without it, the electrons' response is probably larger, and if it closes or inverts the gap these values don't hold.", "The tests that give the known error had no compound of Bi.", "The remaining notes are on the crystal's structure and ground state.", "The ground state's two gaps alone don't show whether spin–orbit coupling has inverted the bands.", "Without spin–orbit coupling, the gap in r²SCAN+rVV10 of a compound of Pb, Bi or Po can be far wider than the real one, as it is in PbTe and Bi₂Te₃.", "With spin–orbit coupling a gap in r²SCAN+rVV10 is usually too narrow, unless the bands are inverted, so it needn't be nearer the real one than the gap without."], "values": {"largest_r_pm_per_V": 7.02, "largest_n3r_pm_per_V": 577, "largest_n3r_over_the_permittivity_along_the_field_pm_per_V": 27.0, "of_the_largest_r": {"light_polarised": "along [111]", "field": "along [111]", "electrons_part_pm_per_V": 7.0, "ions_part_pm_per_V": 0.02, "clamped_permittivity_along_the_field": 21.4, "vibrations_that_give_most": [{"frequency_cm-1": 130, "part_pm_per_V": 0.24, "kinetic_energy": "69% on La, 19% on Bi and 12% on Pd"}, {"frequency_cm-1": 103, "part_pm_per_V": -0.22, "kinetic_energy": "65% on Pd and 35% on Bi"}]}, "r_pm_per_V": {"r41": 6.08}, "electrons_parts_pm_per_V": {"r41": 6.06}, "ions_parts_pm_per_V": {"r41": 0.02}, "refractive_index": 4.349}, "structure": {"cell": {"a": 6.888}, "sites": [["La", "4a", 0, 0, 0], ["Pd", "4c", 0.25, 0.25, 0.25], ["Bi", "4b", 0.5, 0.5, 0.5]], "relaxed_in": "r²SCAN+rVV10", "starting_structure": "a calculated one from the Materials Project"}, "ground_state": {"method": "r²SCAN+rVV10", "program": "dft", "energy_above_hull_meV_per_atom": 0, "magnetic_order": "none"}, "notes_on_the_results": {"notes": ["The electrons' response keeps r²SCAN's own gap, which is about 0.4 eV on its k-mesh, though a mesh can miss the band edges. The cell is clamped, as above its acoustic resonances, so the part that a piezoelectric strain adds is left out.", "The product n³r is largest for about the same light and field as r.", "The ratio of n³r to the clamped permittivity along the field is largest for about the same light and field as r."]}, "run_times": {"this_property": ["r²SCAN DFPT Raman tensors and χ⁽²⁾ with their ground state (3 atoms, 5×5×5 k-mesh, 11×11×11 k-mesh for the density and further k-points of its own for the field's response): 69 s on 16 vCPUs (AMD EPYC).", "r²SCAN+rVV10 finite-difference Γ-point phonons with their ground state (3 atoms, 8×8×8 k-mesh): 30 s on 4 vCPUs (AMD EPYC).", "r²SCAN DFPT permittivity and Born charges with their ground state (3 atoms, 8×8×8 k-mesh, 12×12×12 k-mesh for the density and further k-points of its own for the field's response): 72 s on 4 vCPUs (AMD EPYC).", "Together these used 25 vCPU-minutes."]}}